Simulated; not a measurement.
{"formula": "Mo5O12F3", "space_group": "P1", "property": "electric field gradients and quadrupole couplings", "method": {"name": "r²SCAN+U (U = 2.7 eV on Mo)", "program": "dft", "known_error": "In our tests on 74 crystals, none a known magnet or with a U, 83 quadrupole couplings lay typically 10% from the measured ones, but small ones can be far off, and in four salts with nearly degenerate d orbitals Fe's Mössbauer splittings were mostly 1.6 to 3 times too large."}, "notes": ["The gradients are for atoms at rest. Vzz is the tensor's principal value of largest size. A coupling is the size of eQVzz/h, for the isotope's tabulated quadrupole moment Q (Stone, IAEA, INDC(NDS)-0833, 2021). A site's number counts its element's sites in the structure's order.", "The gradients are those of the magnetic state, whose order, uneven filling of the orbitals or slight distortion can give a site a gradient or an asymmetry that the structure's symmetry forbids. Where it makes a site's atoms differ, the largest is given. An NQR line leaves out the hyperfine field of that order, which would split it.", "The remaining notes are on the crystal's structure and ground state.", "The gap in r²SCAN+U may be too narrow, but a U on Mo or W can also open a gap in a crystal that is really a metal.", "r²SCAN+U can choose the wrong magnetic order, or give one to a crystal that really has none.", "A U can give moments to a compound with one d electron that really has none, as it does the metal SrVO₃, and VO₂, whose ions really pair."], "caution": "Some of these results are doubtful; see the notes after them.", "structure": {"cell": {"a": 5.524, "b": 6.68, "c": 8.439, "alpha": 76.7, "beta": 71.12, "gamma": 89.65}, "sites": [["Mo", "1a", 0, 0, 0], ["Mo", "1a", 0.1124, 0.8058, 0.5985], ["Mo", "1a", 0.4208, 0.6283, 0.1909], ["Mo", "1a", 0.5287, 0.4202, 0.7947], ["Mo", "1a", 0.7677, 0.2216, 0.3913], ["O", "1a", 0.0782, 0.9111, 0.7884], ["O", "1a", 0.1664, 0.8147, 0.0951], ["O", "1a", 0.2747, 0.7175, 0.3981], ["O", "1a", 0.281, 0.2125, 0.8922], ["O", "1a", 0.3677, 0.6072, 0.6961], ["O", "1a", 0.4774, 0.5112, 0.9924], ["O", "1a", 0.5896, 0.4313, 0.2904], ["O", "1a", 0.6697, 0.8264, 0.0884], ["O", "1a", 0.6823, 0.3137, 0.595], ["O", "1a", 0.8662, 0.6075, 0.6962], ["O", "1a", 0.8755, 0.1212, 0.1962], ["O", "1a", 0.9542, 0.0012, 0.4998], ["F", "1a", 0.0882, 0.4192, 0.2944], ["F", "1a", 0.4575, 0.024, 0.4909], ["F", "1a", 0.784, 0.2138, 0.8937]], "relaxed_in": "r²SCAN+U (U = 2.7 eV on Mo)", "starting_structure": "a calculated one from the Alexandria database"}, "values": {"sites": {"Mo1": {"Vzz_1e21_V_per_m2": -12.1, "asymmetry": 0.63, "isotope": "95Mo", "quadrupole_coupling_size_MHz": 6.42, "highest_NQR_line_MHz": 1.81}, "Mo2": {"Vzz_1e21_V_per_m2": -17.5, "asymmetry": 0.6, "isotope": "95Mo", "quadrupole_coupling_size_MHz": 9.29, "highest_NQR_line_MHz": 2.63}, "Mo3": {"Vzz_1e21_V_per_m2": 14.2, "asymmetry": 0.63, "isotope": "95Mo", "quadrupole_coupling_size_MHz": 7.54, "highest_NQR_line_MHz": 2.12}, "Mo4": {"Vzz_1e21_V_per_m2": -14.1, "asymmetry": 0.53, "isotope": "95Mo", "quadrupole_coupling_size_MHz": 7.49, "highest_NQR_line_MHz": 2.14}, "Mo5": {"Vzz_1e21_V_per_m2": 16.9, "asymmetry": 0.47, "isotope": "95Mo", "quadrupole_coupling_size_MHz": 9.0, "highest_NQR_line_MHz": 2.6}, "O1": {"Vzz_1e21_V_per_m2": 4.96, "asymmetry": 0.18, "Vzz_axis": "at 20° to its shortest bond (to Mo)", "isotope": "17O", "quadrupole_coupling_size_MHz": 3.07, "highest_NQR_line_MHz": 0.915}, "O2": {"Vzz_1e21_V_per_m2": -2.05, "asymmetry": 0.41, "Vzz_axis": "at 89° to its shortest bond (to Mo)", "isotope": "17O", "quadrupole_coupling_size_MHz": 1.27, "highest_NQR_line_MHz": 0.368}, "O3": {"Vzz_1e21_V_per_m2": 5.08, "asymmetry": 0.13, "Vzz_axis": "at 21° to its shortest bond (to Mo)", "isotope": "17O", "quadrupole_coupling_size_MHz": 3.15, "highest_NQR_line_MHz": 0.941}, "O4": {"Vzz_1e21_V_per_m2": 4.15, "asymmetry": 0.13, "Vzz_axis": "towards a neighbouring Mo", "isotope": "17O", "quadrupole_coupling_size_MHz": 2.57, "highest_NQR_line_MHz": 0.768}, "O5": {"Vzz_1e21_V_per_m2": -2.85, "asymmetry": 0.83, "Vzz_axis": "at 90° to its shortest bond (to Mo)", "isotope": "17O", "quadrupole_coupling_size_MHz": 1.76, "highest_NQR_line_MHz": 0.479}, "O6": {"Vzz_1e21_V_per_m2": 4.87, "asymmetry": 0.29, "Vzz_axis": "at 21° to its shortest bond (to Mo)", "isotope": "17O", "quadrupole_coupling_size_MHz": 3.01, "highest_NQR_line_MHz": 0.889}, "O7": {"Vzz_1e21_V_per_m2": 3.3, "asymmetry": 0.76, "Vzz_axis": "towards a neighbouring Mo", "isotope": "17O", "quadrupole_coupling_size_MHz": 2.04, "highest_NQR_line_MHz": 0.562}, "O8": {"Vzz_1e21_V_per_m2": 3.29, "asymmetry": 0.45, "Vzz_axis": "towards a neighbouring Mo", "isotope": "17O", "quadrupole_coupling_size_MHz": 2.04, "highest_NQR_line_MHz": 0.589}, "O9": {"Vzz_1e21_V_per_m2": 2.74, "asymmetry": 0.76, "Vzz_axis": "towards a neighbouring Mo", "isotope": "17O", "quadrupole_coupling_size_MHz": 1.7, "highest_NQR_line_MHz": 0.467}, "O10": {"Vzz_1e21_V_per_m2": 3.87, "asymmetry": 0.26, "Vzz_axis": "towards a neighbouring Mo", "isotope": "17O", "quadrupole_coupling_size_MHz": 2.39, "highest_NQR_line_MHz": 0.708}, "O11": {"Vzz_1e21_V_per_m2": -3.19, "asymmetry": 0.33, "Vzz_axis": "at 80° to its shortest bond (to Mo)", "isotope": "17O", "quadrupole_coupling_size_MHz": 1.98, "highest_NQR_line_MHz": 0.58}, "O12": {"Vzz_1e21_V_per_m2": 3.47, "asymmetry": 0.8, "Vzz_axis": "towards a neighbouring Mo", "isotope": "17O", "quadrupole_coupling_size_MHz": 2.15, "highest_NQR_line_MHz": 0.588}, "F1": {"Vzz_1e21_V_per_m2": 13.5, "asymmetry": 0.03}, "F2": {"Vzz_1e21_V_per_m2": 13.8, "asymmetry": 0.01}, "F3": {"Vzz_1e21_V_per_m2": 11.4, "asymmetry": 0.15}}}, "ground_state": {"method": "r²SCAN+U", "program": "dft", "energy_above_hull_meV_per_atom": 4, "magnetic_order": "antiferromagnetic"}, "notes_on_the_results": {"notes": ["By Löwdin's projections, O1's p orbital along the axis of Vzz holds 1.53 electrons, and the two across it 1.66 each on average; O3's p orbital along the axis of Vzz holds 1.53 electrons, and the two across it 1.66 each on average; O6's p orbital along the axis of Vzz holds 1.53 electrons, and the two across it 1.65 each on average. These counts move charge from anions to cations, so they compare only between sites with like neighbours, and to about 0.03 electron. In our tests an imbalance of under 0.2 electron followed the gradient poorly.", "Where the asymmetry is near 1, Vzz's sign and axis say little.", "The remaining notes are on the crystal's structure and ground state.", "The electrons with a U may settle in several states, and this is the lowest that a search found in this cell."]}, "run_times": {"this_property": ["r²SCAN+U single point with electric field gradients (40 atoms, 72 k-points, spin-polarised): 5.1 min on 16 vCPUs (AMD EPYC).", "r²SCAN+U single point (40 atoms, 72 k-points, spin-polarised): 4.3 min on 16 vCPUs (AMD EPYC).", "Together these used 2.5 vCPU-hours."]}}